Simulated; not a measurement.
{"formula": "Sr2AlNbO6", "space_group": "Fm-3m", "property": "lattice thermal conductivity", "of": {"temperature_K": 600}, "method": {"name": "the phonons' Boltzmann equation with three-phonon, four-phonon and isotope scattering, and wave-like tunnelling between branches, on forces from r²SCAN", "program": "The DFT code, phono3py 4.13 and FourPhonon 1.3, with our own scripts for the force constants", "known_error": "In our test of r²SCAN near 300 K on 7 crystals with such strongly damped phonons, it was typically a factor of 1.4 from the measured value, and mostly too low. Our tests had no runs at half the displacements."}, "notes": ["The crystal is taken as perfectly ordered, and any mixing of its elements on one kind of site, as in a solid solution, would usually lower the conductivity, and greatly if their masses differ widely.", "The conductivity is a mean over directions, for the perfect lattice as it is at 0 K, whether or not that survives to this temperature.", "The force constants were fitted to the forces in 52 randomly displaced supercells, with Born charges found by perturbation theory with r²SCAN.", "The strongest bonds set the cubic forces' share, which says little of a loosely held atom.", "The carriers' medians are weighted by the heat that each mode carries, and that of the free path needn't be the product of the other two. These medians follow whichever modes still carry the heat, so more scattering can raise them.", "Branches are counted from the lowest at each wavevector.", "The phonons' mesh has 729 wavevectors, and a listed mode's share of the heat is that of all its equivalent wavevectors together. The modes nearest Γ also stand for the longer waves that the mesh misses, so their shares, and those of the lowest frequencies, depend on the mesh. The four-phonon rates are sampled at random, so the lifetime and share of a mode that is scattered mostly that way can be far off.", "Tunnelling between branches is in the conductivity, and is left out of the shares of the heat and of the medians.", "Wavevectors q are in the reciprocal axes of the conventional cell.", "The remaining notes are on the crystal's structure and ground state.", "In a wide-gap oxide of Ti, V, Nb, Ta, Mo or W, the gap in r²SCAN is typically 0 to 15% below the measured edge of absorption, by our tests."], "caution": "Some of these results are doubtful; see the notes after them.", "values": {"conductivity_W_per_m_K": 4.3, "isotopically_pure_conductivity_W_per_m_K": 4.3, "conductivity_in_100_nm_grains_W_per_m_K": 4.0, "frequency_below_which_heat_is_carried_in_100_nm_grains_cm-1": {"50%": 172, "90%": 405}, "percent_of_heat_by_the_lowest_three_branches_in_100_nm_grains": 27, "lattice_thermal_diffusivity_mm2_per_s": 1.3, "isochoric_heat_capacity_MJ_per_m3_K": 3.26, "heat_carriers": {"median_free_path_nm": 1.9, "median_speed_km_per_s": 3.5, "median_lifetime_ps": 0.52, "percent_of_heat_capacity_that_carries_half_the_heat": 7.5}, "frequency_below_which_heat_is_carried_cm-1": {"50%": 164, "90%": 400}, "percent_of_heat_by_frequency_cm-1": {"0 to 50": 10, "50 to 100": 22, "100 to 150": 15, "150 to 200": 14, "200 to 250": 9, "250 to 300": 5, "300 to 350": 4, "350 to 400": 11, "400 to 450": 4, "450 to 500": 2, "over 500": 4}, "percent_of_heat_by_branch": {"1": 12, "2": 12, "3": 6, "4": 7, "5": 2, "6": 6, "7 to 30": 55}, "modes_that_carry_the_most_heat": [{"branch": 3, "at": "q = (1/9, 1/9, 1/9)", "equivalent_wavevectors": 8, "frequency_cm-1": 65, "speed_km_per_s": 7.5, "lifetime_ps": 3.2, "percent_of_heat": 3.8}, {"branch": 1, "at": "q = (1/9, 1/9, 1/9)", "equivalent_wavevectors": 8, "frequency_cm-1": 36, "speed_km_per_s": 4.0, "lifetime_ps": 7.8, "percent_of_heat": 2.8}, {"branch": 2, "at": "q = (1/9, 1/9, 1/9)", "equivalent_wavevectors": 8, "frequency_cm-1": 36, "speed_km_per_s": 4.0, "lifetime_ps": 7.8, "percent_of_heat": 2.8}, {"branch": 1, "at": "q = (2/9, 0, 0)", "equivalent_wavevectors": 6, "frequency_cm-1": 44, "speed_km_per_s": 4.2, "lifetime_ps": 9.2, "percent_of_heat": 2.5}, {"branch": 2, "at": "q = (2/9, 0, 0)", "equivalent_wavevectors": 6, "frequency_cm-1": 44, "speed_km_per_s": 4.2, "lifetime_ps": 9.2, "percent_of_heat": 2.5}, {"branch": 4, "at": "q = (1/3, 1/9, 1/9)", "equivalent_wavevectors": 24, "frequency_cm-1": 111, "speed_km_per_s": 5.4, "lifetime_ps": 1.7, "percent_of_heat": 2.2}, {"branch": 1, "at": "q = (1/3, 1/9, 1/9)", "equivalent_wavevectors": 24, "frequency_cm-1": 66, "speed_km_per_s": 3.5, "lifetime_ps": 3.9, "percent_of_heat": 2.1}, {"branch": 2, "at": "q = (2/9, 2/9, 0)", "equivalent_wavevectors": 12, "frequency_cm-1": 61, "speed_km_per_s": 3.9, "lifetime_ps": 5.1, "percent_of_heat": 1.9}], "heat_capacity_weighted_anharmonic_linewidth_percent_of_frequency": 5.1, "cubic_forces_at_classical_thermal_displacements_percent_of_harmonic": 16, "four_phonon_percent_of_heat_carrying_phonons_scattering": 27, "tunnelling_percent_of_conductivity": 23}, "structure": {"cell": {"a": 7.787}, "sites": [["Sr", "8c", 0.25, 0.25, 0.25], ["Al", "4a", 0, 0, 0], ["Nb", "4b", 0.5, 0.5, 0.5], ["O", "24e", 0.2455, 0, 0]], "relaxed_in": "r²SCAN", "starting_structure": "a calculated one from the Alexandria database"}, "ground_state": {"method": "r²SCAN", "program": "dft", "energy_above_hull_meV_per_atom": 0, "magnetic_order": "none"}, "notes_on_the_results": {"notes": ["Each supercell was also run at half its displacements. The harmonic constants were fitted to the combination of both sets of forces in which the quartic ones cancel.", "The conductivity would be 41% higher without four-phonon scattering, and 2% lower in the relaxation-time approximation.", "Our own correction for the longest sound waves, which phono3py's mesh samples poorly, gives 6% of the conductivity.", "The grains' walls are taken to scatter every phonon. The conductivity in grains includes 0.96 W/(m K) of tunnelling, which was calculated again with the walls' scattering added to the modes' widths.", "Tunnelling isn't calculated again for the mean values without four-phonon scattering and with one isotope of each element, but is held at 0.96 W/(m K).", "By the fitted force constants, the lowest optical mode at Γ is 43 cm⁻¹, with 100% of its kinetic energy on O; and the lowest mode of the waves that double the cell, at X, is 94 cm⁻¹, moving the atoms mostly across the wavevector, with 100% of its kinetic energy on O. A mode can be low because its atoms are heavy, so these shares needn't show which atom is held most loosely.", "At 600 K its phonons are strongly damped. Heat then also shifts their frequencies, which is left out, and can change the value by a third or more.", "A separate calculation of its harmonic spectrum, by frozen waves, found no imaginary mode at its own wavevectors.", "The remaining notes are on the crystal's structure and ground state.", "The crystal's relaxation began in space group I4/m with 10 atoms in the primitive cell, and ended within 0.03 Å of the higher symmetry of space group Fm-3m."]}, "run_times": {"this_property": ["Drawing of randomly displaced supercells: 1 s on 4 vCPUs (AMD EPYC).", "r²SCAN single point, 54 runs: from 11 s (30 atoms, 12 k-points) to 29 s (50 atoms, 2×2×2 k-mesh) on 4 vCPUs (AMD EPYC), summing to 18 min.", "r²SCAN single point, 2 runs (50 atoms, 12 k-points): 10 to 11 s each on 16 vCPUs (AMD EPYC).", "r²SCAN DFPT permittivity and Born charges with their ground state (10 atoms, 4×4×4 k-mesh, further k-points of its own for the field's response): 14 s on 4 vCPUs (AMD EPYC).", "r²SCAN single point, 52 runs: from 11 s (30 atoms, 12 k-points) to 55 s (50 atoms, 2×2×2 k-mesh) on 4 vCPUs (Intel Xeon), summing to 21 min.", "phono3py and FourPhonon, phonon Boltzmann transport with three-phonon scattering and randomly sampled four-phonon processes, after a fit of force constants to given forces (10 atoms, 729 three-phonon q-points): 73 s on 16 vCPUs (AMD EPYC).", "Together these used 3.1 vCPU-hours."]}}